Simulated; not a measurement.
{"formula": "Sr2Ir4SnAs3", "space_group": "P-4m2", "property": "Bader charges", "method": {"name": "r²SCAN, with Bader's analysis of the density", "program": "our DFT code", "known_error": "In our tests on over 100 crystals, our DFT code's and VASP's mean charges of an element differed by 0.01 e in the median, and by about 0.3 e at most, in perchlorates, where our DFT code's match a calculation with all the electrons."}, "notes": ["Sites are numbered by element in the order of the structure's list, and are given only where an element's atoms differ by 0.05 e or more.", "A Bader charge is not an oxidation state: in a salt it's usually smaller, and in an alloy it also counts how the atoms share the space.", "Our own script averages the atoms' charges, and gives any maximum of the density on a bond between two like atoms of a non-metal or metalloid to those atoms.", "Electrons between the atoms, as in an electride, count as an atom's unless the density has a maximum there.", "The values leave out spin–orbit coupling."], "values": {"mean_charges_e": {"Sr": 1.4, "Ir": -0.81, "Sn": 0.74, "As": -0.1}, "charges_of_unlike_sites_e": {"Ir1": -0.52, "Ir2": -0.53, "Ir3": -1.1, "As1": -0.15, "As2": -0.07}, "mean_basin_volumes_Å3": {"Sr": 17.0, "Ir": 22.4, "Sn": 17.4, "As": 17.7}}, "structure": {"cell": {"a": 4.296, "c": 10.524}, "sites": [["Sr", "2g", 0, 0.5, 0.2461], ["Ir", "1a", 0, 0, 0], ["Ir", "1b", 0.5, 0.5, 0], ["Ir", "2g", 0, 0.5, 0.6368], ["Sn", "1c", 0.5, 0.5, 0.5], ["As", "1d", 0, 0, 0.5], ["As", "2g", 0, 0.5, 0.8691]], "relaxed_in": "r²SCAN", "starting_structure": "a calculated one from the Alexandria database"}, "ground_state": {"method": "r²SCAN", "program": "our DFT code", "energy_above_hull_meV_per_atom": 98, "magnetic_order": "none"}, "run_times": {"this_property": ["Our DFT code, r²SCAN single point with Bader charges (10 atoms, 432 k-points): 46 s on 4 vCPUs (Intel Xeon)."]}}